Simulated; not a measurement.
{"material": "amorphous SiO₂/largely crystalline HfO₂ with an oxide layer of 75% Ta and 25% Pm", "family": "dipole layers between amorphous silica and largely crystalline hafnia", "design": {"dopant": "Pm", "codopant": "Ta", "share": 75}, "added_cations_1e14_per_cm2": {"Pm": 1.81, "Ta": 5.44}, "method": "Learned potentials made this structure. NEP89 quenched the two films, and PET-MAD relaxed them, and then, with every mass set to 25 u, melted the middle of the stack at 5000 K, held it at 3200 K for 4.5 ps, cooled it to 1400 K in 9 ps and then to 100 K, and relaxed it. r²SCAN in our DFT code at 500 eV (PAW, Γ point, dipole correction) then relaxed it for up to 12 steps, towards 0.12 eV/Å. Atoms tagged 0 stayed where the potentials put them, and those tagged 2 moved as one body. The undoped stacks' and crystalline oxides' values were calculated beforehand in our DFT code, with the same PAW files. A threshold shift is the vacuum step of a blank, which is the same stack with a layer of HfO₂, less this stack's. The learned potential is poor for open 4f shells, so it melted La in place of Pm, and only the DFT relaxation tells the two apart. There Pm is trivalent, with its 4f electrons held in the core, so their levels are left out of the gap.", "check_against_measurements": "This method missed its check: for six elements, differences between mean shifts were 0.32 V off, where 0.25 was allowed and predicting no change gives 0.44. That supports a large change's direction, and not its size. The other quantities are unchecked. No measured shift was compared for Pm.", "limits": "There is no silicon channel, gate metal or fixed charge, and the layer was put at the interface by hand. The potentials have no explicit long-range electrostatics. PET-MAD's energies favour large dipoles more than r²SCAN's do, so it probably exaggerates differences between layers. The slab's free faces can set its gap. The melt's height is fixed by an assumed volume for each oxide, which the added thickness mostly repeats.", "note": "This is one small glass. Its step scatters from glass to glass by 0.6 to 1.2 V, depending on the layer, so only the mean of many is a prediction. A state's shares are as our DFT code divides it among the atoms, and another division would give other shares.", "caution": "Some of these results are doubtful; see the notes after them.", "zero_of_the_shifts": "The blank only adds HfO₂ to HfO₂, which should shift nothing, yet its vacuum step lies 0.26 ± 0.05 V from that of the stack with no layer, for an unknown cause. So the zero of these shifts is unsure by about that much, and those from the blank were mostly more negative than the measured ones. This layer's mean shift is negative from the blank and positive from the stack with no layer, so the calculation doesn't show which way it moves a threshold.", "threshold_shift_of_all_cells_V": {"mean": -0.23, "standard_error": 0.068, "cells": 128, "mean_from_the_stack_with_no_layer": 0.035}, "r2SCAN": {"vacuum_step_hafnia_less_silica_eV": -3.177, "slab_gap_eV": 0.902, "highest_filled_state_shares": {"O": 0.93, "Si": 0.07, "Hf": 0.0, "Ta": 0.0, "Pm": 0.0}, "lowest_empty_state_shares": {"O": 0.35, "Si": 0.0, "Hf": 0.1, "Ta": 0.55, "Pm": 0.0}, "threshold_shift_V": 1.911, "largest_force_left_eV_per_angstrom": 0.522, "dopants": {"Pm": {"effective_coordination_number": 6.67, "oxygen_bond_angstrom": 2.446, "share_of_its_oxygens_on_Si": 0.43, "share_of_its_oxygens_on_Hf": 0.43}, "Ta": {"effective_coordination_number": 4.82, "oxygen_bond_angstrom": 1.925, "share_of_its_oxygens_on_Si": 0.21, "share_of_its_oxygens_on_Hf": 0.68}}, "Si_O_Si_bridges": 43, "oxygens_on_one_Si": 10, "O_O_bonds": 0}, "structure_from_the_learned_potentials": {"cell_angstrom": [10.5, 10.5, 30.0], "elements": "O O Si O O O O O O Si Si O Si Si Si O O O Si O O O Si O O O Si Si O O Si O O O Si O Si O O Si O O O O O Si O Si O Si Si O O Si Si Si O O O O O Si O O O O Si Si O O O O Hf O O Hf Hf O O Hf O O O Hf O O O O O O O O O Hf O O O Hf Hf O O Hf O Hf O O Hf O Hf O Hf O O O Hf O Hf Hf O O O O O Hf Hf O Hf Hf Hf Hf O O O O O O Hf O O O O Hf O O O O Ta Ta Ta Ta Pm Pm O O O O O O O O O Ta Ta O O O O O O O", "tags": "01111011100000101111101111100001011011100010001001100011011011101101010121122121111122211211222211222111122221212111122222112112111111221122222211111111111111111111111111", "positions_angstrom": [[4.499, 5.243, 8.212], [1.606, 3.016, 10.308], [6.532, 5.078, 11.37], [7.453, 4.895, 15.607], [3.524, 7.483, 12.12], [5.368, 9.921, 8.042], [5.051, 0.766, 12.495], [9.03, 2.1, 11.413], [9.641, 7.239, 10.699], [0.792, 3.009, 8.863], [7.914, 2.068, 6.588], [8.447, 5.785, 8.722], [2.76, 0.124, 5.848], [0.438, 2.083, 6.078], [9.119, 7.292, 9.103], [2.792, 8.955, 5.435], [1.386, 8.483, 11.186], [9.738, 9.943, 11.061], [10.318, 8.455, 11.473], [9.833, 0.686, 13.39], [2.738, 2.574, 17.4], [0.823, 3.657, 5.693], [2.836, 8.027, 10.693], [6.104, 0.997, 10.074], [7.552, 0.216, 12.28], [7.588, 4.092, 10.652], [1.195, 3.824, 11.711], [3.788, 9.513, 8.236], [1.086, 4.467, 8.144], [6.609, 2.054, 5.583], [2.963, 7.455, 6.265], [5.354, 7.306, 9.446], [4.731, 3.863, 5.958], [4.229, 5.864, 13.974], [4.399, 6.012, 9.582], [4.02, 1.155, 5.429], [2.943, 6.201, 13.0], [10.23, 7.826, 8.156], [7.008, 6.626, 11.305], [8.201, 5.135, 7.265], [9.337, 1.757, 5.835], [6.716, 5.608, 6.696], [10.202, 4.445, 11.452], [8.079, 3.522, 7.292], [2.84, 0.066, 7.467], [6.01, 0.874, 8.458], [5.033, 5.025, 10.729], [5.057, 2.26, 6.116], [9.622, 5.495, 6.494], [9.087, 3.538, 10.669], [6.113, 0.154, 11.448], [3.342, 8.028, 7.742], [1.396, 0.926, 5.388], [5.08, 5.308, 6.683], [10.405, 2.128, 13.992], [5.221, 0.953, 14.119], [7.493, 1.018, 7.779], [0.98, 2.767, 12.946], [6.474, 4.636, 12.925], [1.676, 6.366, 6.282], [2.918, 6.593, 9.901], [6.59, 7.842, 10.31], [9.716, 3.109, 9.27], [4.261, 6.503, 5.885], [3.452, 9.305, 9.865], [6.352, 2.009, 14.518], [0.707, 5.04, 6.632], [9.1, 0.625, 11.928], [0.707, 1.94, 7.66], [2.292, 4.938, 12.184], [5.08, 1.998, 7.729], [6.016, 9.073, 11.205], [9.049, 4.697, 23.073], [5.627, 7.61, 20.894], [3.811, 10.381, 18.99], [3.798, 2.11, 24.179], [7.298, 2.111, 24.181], [5.552, 10.466, 20.873], [5.547, 6.059, 24.554], [2.344, 8.912, 18.37], [1.998, 10.112, 20.949], [6.807, 7.362, 13.973], [9.376, 5.999, 18.158], [8.927, 9.924, 17.475], [0.294, 8.833, 22.797], [9.05, 3.255, 24.603], [3.797, 8.833, 22.794], [6.997, 2.702, 19.821], [2.11, 9.415, 14.39], [3.802, 6.111, 22.595], [7.216, 5.0, 18.817], [6.695, 7.419, 18.727], [7.292, 8.832, 22.796], [9.042, 9.945, 23.08], [7.296, 6.113, 22.595], [9.043, 0.811, 24.553], [2.167, 5.173, 20.806], [0.038, 6.146, 20.432], [5.545, 9.949, 23.083], [7.302, 3.582, 22.787], [2.047, 3.252, 24.597], [0.291, 0.582, 20.375], [7.259, 10.118, 18.838], [7.478, 6.475, 17.148], [8.851, 4.871, 20.907], [0.298, 6.113, 22.594], [5.55, 4.699, 23.072], [5.546, 0.814, 24.56], [0.294, 7.356, 24.183], [4.274, 8.472, 17.561], [3.796, 7.357, 24.183], [1.02, 7.258, 19.001], [9.042, 8.501, 24.608], [5.627, 4.973, 20.89], [7.681, 2.767, 15.795], [3.431, 7.967, 19.822], [7.287, 6.462, 20.495], [0.296, 2.11, 24.177], [2.046, 6.057, 24.55], [3.8, 3.581, 22.785], [2.046, 0.81, 24.55], [0.294, 0.862, 22.594], [1.765, 7.829, 16.632], [7.44, 0.803, 20.448], [7.292, 7.357, 24.184], [2.44, 10.32, 16.841], [2.268, 3.786, 18.997], [2.046, 9.944, 23.078], [5.36, 8.911, 19.265], [3.978, 6.233, 20.542], [4.032, 5.054, 18.81], [9.045, 7.393, 20.608], [4.207, 2.731, 19.762], [0.211, 10.058, 18.621], [3.804, 0.862, 22.596], [2.046, 8.5, 24.606], [3.538, 0.998, 20.516], [0.242, 4.207, 19.445], [7.293, 0.863, 22.597], [0.298, 3.582, 22.783], [5.543, 8.504, 24.612], [2.05, 4.696, 23.072], [9.046, 6.059, 24.552], [5.548, 3.257, 24.598], [8.196, 0.792, 16.319], [9.299, 1.928, 19.849], [5.592, 3.784, 18.919], [6.137, 5.762, 14.442], [8.885, 3.69, 19.184], [0.72, 8.285, 14.702], [7.931, 9.382, 14.434], [4.032, 8.278, 15.357], [1.754, 2.035, 20.038], [5.95, 3.146, 17.259], [0.763, 1.757, 15.325], [9.042, 10.205, 21.015], [8.875, 3.255, 17.428], [9.143, 2.977, 14.451], [7.975, 8.345, 16.656], [5.65, 6.503, 16.221], [1.862, 6.788, 14.037], [0.548, 6.36, 17.226], [2.453, 1.411, 16.024], [10.042, 8.363, 13.115], [10.08, 9.417, 15.766], [5.59, 9.982, 14.716], [3.802, 1.482, 14.73], [1.591, 4.876, 17.339], [10.196, 6.659, 15.602], [7.782, 8.27, 9.339]]}, "structure_after_r2SCAN": {"cell_angstrom": [10.5, 10.5, 30.0], "elements": "O O Si O O O O O O Si Si O Si Si Si O O O Si O O O Si O O O Si Si O O Si O O O Si O Si O O Si O O O O O Si O Si O Si Si O O Si Si Si O O O O O Si O O O O Si Si O O O O Hf O O Hf Hf O O Hf O O O Hf O O O O O O O O O Hf O O O Hf Hf O O Hf O Hf O O Hf O Hf O Hf O O O Hf O Hf Hf O O O O O Hf Hf O Hf Hf Hf Hf O O O O O O Hf O O O O Hf O O O O Ta Ta Ta Ta Pm Pm O O O O O O O O O Ta Ta O O O O O O O", "tags": "01111011100000101111101111100001011011100010001001100011011011101101010121122121111122211211222211222111122221212111122222112112111111221122222211111111111111111111111111", "positions_angstrom": [[4.499, 5.243, 8.212], [1.591, 3.062, 10.332], [6.484, 5.002, 11.303], [7.306, 4.707, 15.641], [3.556, 7.494, 12.018], [5.368, 9.921, 8.042], [5.009, 0.628, 12.508], [8.932, 2.084, 11.452], [9.568, 7.236, 10.79], [0.792, 3.009, 8.863], [7.914, 2.068, 6.588], [8.447, 5.785, 8.722], [2.76, 0.124, 5.848], [0.438, 2.083, 6.078], [9.151, 7.279, 9.129], [2.792, 8.955, 5.435], [1.38, 8.468, 11.206], [9.744, 9.958, 11.068], [10.308, 8.464, 11.466], [9.771, 0.662, 13.414], [2.605, 2.35, 17.29], [0.823, 3.657, 5.693], [2.802, 8.022, 10.628], [6.113, 0.947, 10.091], [7.529, 0.105, 12.321], [7.532, 4.035, 10.555], [1.131, 3.852, 11.726], [3.788, 9.513, 8.236], [1.086, 4.467, 8.144], [6.609, 2.054, 5.583], [2.963, 7.455, 6.265], [5.317, 7.287, 9.444], [4.731, 3.863, 5.958], [4.329, 5.943, 13.86], [4.355, 6.003, 9.573], [4.02, 1.155, 5.429], [2.994, 6.254, 12.936], [10.317, 7.81, 8.289], [6.953, 6.549, 11.283], [8.201, 5.135, 7.265], [9.337, 1.757, 5.835], [6.716, 5.608, 6.696], [10.124, 4.427, 11.454], [8.079, 3.522, 7.292], [2.84, 0.066, 7.467], [6.01, 0.874, 8.458], [4.964, 4.988, 10.718], [5.057, 2.26, 6.116], [9.622, 5.495, 6.494], [9.039, 3.493, 10.653], [6.097, 0.071, 11.446], [3.342, 8.028, 7.742], [1.396, 0.926, 5.388], [5.08, 5.308, 6.683], [10.343, 2.108, 13.996], [5.178, 0.695, 14.137], [7.493, 1.018, 7.779], [0.9, 2.785, 12.959], [6.457, 4.511, 12.854], [1.676, 6.366, 6.282], [2.862, 6.573, 9.864], [6.579, 7.785, 10.287], [9.718, 3.048, 9.288], [4.261, 6.503, 5.885], [3.43, 9.318, 9.853], [6.343, 1.733, 14.521], [0.707, 5.04, 6.632], [9.05, 0.599, 11.942], [0.707, 1.94, 7.66], [2.206, 4.992, 12.256], [5.08, 1.998, 7.729], [6.0, 8.998, 11.206], [8.929, 4.478, 23.103], [5.527, 7.347, 20.938], [3.754, 10.134, 19.059], [3.677, 1.891, 24.208], [7.177, 1.892, 24.21], [5.443, 10.218, 20.942], [5.426, 5.84, 24.584], [2.247, 8.659, 18.406], [1.875, 9.882, 20.978], [7.174, 7.187, 13.981], [9.263, 5.857, 17.92], [8.746, 9.714, 17.511], [0.173, 8.614, 22.827], [8.93, 3.036, 24.632], [3.677, 8.614, 22.824], [6.867, 2.456, 19.854], [2.079, 9.599, 14.779], [3.681, 5.892, 22.625], [7.148, 4.766, 18.844], [6.564, 7.172, 18.744], [7.171, 8.612, 22.826], [8.922, 9.726, 23.11], [7.175, 5.894, 22.625], [8.923, 0.592, 24.583], [2.03, 4.946, 20.852], [-0.015, 5.881, 20.432], [5.425, 9.73, 23.113], [7.182, 3.363, 22.817], [1.926, 3.033, 24.626], [0.16, 0.339, 20.383], [7.116, 9.898, 18.877], [7.357, 6.311, 17.144], [8.771, 4.623, 20.934], [0.178, 5.894, 22.624], [5.43, 4.48, 23.102], [5.426, 0.595, 24.589], [0.174, 7.137, 24.213], [4.147, 8.283, 17.582], [3.676, 7.138, 24.213], [0.919, 6.981, 18.977], [8.921, 8.282, 24.638], [5.508, 4.717, 20.916], [7.593, 2.572, 15.791], [3.349, 7.711, 19.874], [7.186, 6.216, 20.514], [0.176, 1.89, 24.207], [1.925, 5.838, 24.58], [3.68, 3.362, 22.815], [1.925, 0.591, 24.58], [0.173, 0.643, 22.624], [1.716, 7.684, 16.648], [7.306, 0.565, 20.491], [7.172, 7.138, 24.214], [2.027, 10.256, 17.232], [2.168, 3.504, 18.848], [1.925, 9.725, 23.108], [5.242, 8.665, 19.32], [3.85, 5.965, 20.559], [3.92, 4.812, 18.808], [8.956, 7.112, 20.573], [4.077, 2.472, 19.711], [-0.079, 9.761, 18.733], [3.683, 0.643, 22.626], [1.925, 8.281, 24.636], [3.402, 0.771, 20.526], [0.118, 4.011, 19.368], [7.173, 0.644, 22.627], [0.178, 3.363, 22.813], [5.422, 8.284, 24.642], [1.929, 4.477, 23.102], [8.926, 5.84, 24.582], [5.428, 3.038, 24.628], [8.073, 0.578, 16.308], [9.167, 1.698, 19.929], [5.488, 3.548, 18.938], [6.241, 5.692, 14.337], [8.769, 3.425, 19.214], [0.703, 8.294, 14.752], [7.923, 9.316, 14.439], [3.993, 8.03, 15.372], [1.624, 1.783, 19.979], [5.88, 2.926, 17.29], [0.694, 1.688, 15.311], [8.903, 9.979, 21.07], [8.764, 2.968, 17.474], [9.069, 2.919, 14.511], [7.858, 8.169, 16.629], [5.62, 6.486, 16.074], [2.069, 6.985, 14.047], [0.482, 6.175, 17.128], [2.308, 1.046, 15.985], [10.107, 8.422, 13.144], [9.958, 9.274, 15.796], [5.549, 9.688, 14.66], [3.82, 1.209, 14.861], [1.512, 4.681, 17.265], [10.331, 6.57, 15.429], [7.776, 8.234, 9.342]]}, "notes_on_the_results": {"known_limit": "Where our DFT code holds a lanthanide's 4f shell in the core, it uses pslibrary's PAW files with an added f projector. That projector was set by agreement with VASP, so a repeat in VASP isn't wholly independent. "}, "run_times": ["melt and quench of 2 cells with the learned potential PET-MAD, 64 runs (170 atoms): 2,063 to 6,745 s each on 4 vCPUs (AMD EPYC, Intel Xeon).", "r²SCAN relaxation in our DFT code, 128 runs (170 atoms): 132 to 729 s each on 16 vCPUs (AMD EPYC, Intel Xeon).", "HSE06 single point in our DFT code, 4 runs (170 atoms): 686 to 1,830 s each on 16 vCPUs (AMD EPYC, Intel Xeon)."]}